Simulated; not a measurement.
{"formula": "Pd5ZnAl2", "space_group": "Pbam", "property": "plasma frequency and Fermi velocity", "method": {"name": "r²SCAN", "program": "The DFT code and BoltzTraP2 26.3.1", "known_error": "In our tests on 28 metals, its plasma frequencies missed the measured ones by 13% in the median and were mostly too high, most of all in the magnets Fe and FeSn, at 1.7 and 2.6 times the measured."}, "notes": ["BoltzTraP2 interpolated the bands from 1080 irreducible k-points. The sums over the Fermi surface are at 300 K, without spin–orbit coupling. The plasma frequency is Drude's, unscreened. All electrons are taken to have one mean free path λ, which isn't calculated. Correlations that make electrons heavier are left out."], "values": {"plasma_frequency_eV": 3.85, "rms_fermi_velocity_1e5_m_per_s": 6.22, "resistivity_times_mean_free_path_1e-16_ohm_m2": 22.0, "lowest_plasma_frequency_eV": 3.46, "highest_plasma_frequency_eV": 4.39, "resistivity_times_mean_free_path_along_best_axis_1e-16_ohm_m2": 18.1, "resistivity_times_mean_free_path_along_worst_axis_1e-16_ohm_m2": 25.4}, "structure": {"cell": {"a": 5.377, "b": 10.515, "c": 4.027}, "sites": [["Pd", "2a", 0, 0, 0], ["Pd", "4g", 0.0907, 0.2638, 0], ["Pd", "4h", 0.1941, 0.6099, 0.5], ["Zn", "2c", 0, 0.5, 0], ["Al", "4h", 0.1719, 0.86, 0.5]], "relaxed_in": "r²SCAN", "starting_structure": "a calculated one from the Alexandria database"}, "ground_state": {"method": "r²SCAN", "program": "dft", "energy_above_hull_meV_per_atom": 21, "magnetic_order": "none"}, "notes_on_the_results": {"notes": ["The plasma frequency is 4.39 eV along b, 3.63 along c and 3.46 along a, with a root mean square of 3.85. On their own k-mesh, these sums have 0.21 states per eV and atom at the Fermi level.", "The resistivity times λ is 18.1 × 10⁻¹⁶ Ω m² along b, 24.1 along c and 25.4 along a, with a harmonic mean of 22.0."]}, "run_times": {"this_property": ["r²SCAN single point with band energies, 8 runs (16 atoms, 192 k-points): from 14 s (bands at 64 k-points) to 76 s (bands at 540 k-points) on 16 vCPUs, summing to 5.1 min.", "BoltzTraP2, band interpolation and Boltzmann transport, 4 runs (16 atoms, 6 bands): from 5 s (64 irreducible k-points) to 11 s (1,080 irreducible k-points) on 4 vCPUs (AMD EPYC), summing to 26 s.", "Together these used 83 vCPU-minutes."]}}